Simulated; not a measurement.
{"formula": "K4La3CeTe8", "space_group": "R-3m", "property": "band gap", "method": {"name": "HSE06, without phonons or spin–orbit coupling", "program": "dft", "known_error": "We have no test on such magnets, and in our tests on 44 magnetic insulators of 3d metals HSE06 missed the measured gap by 0.7 eV on average."}, "notes": ["Whether the gap is direct is left open, since the calculated cell is nearly 4 copies of a smaller one, whose bands it folds together.", "Spin–orbit coupling, which is left out, splits a partly filled f shell, and may change this gap markedly.", "The remaining notes are on the crystal's structure and ground state.", "r²SCAN leaves the 4f electron of trivalent Ce at the Fermi level, which can make an insulator a metal. A partly filled 4f shell has several states in r²SCAN, and a calculation can end in one that is up to 0.1 eV per atom above the lowest.", "r²SCAN+rVV10 can choose the wrong magnetic order, or give one to a crystal that really has none."], "caution": "The crystal's structure or ground state is in some doubt; see the notes after the results.", "structure": {"cell": {"a": 9.352, "c": 24.218}, "sites": [["K", "3a", 0, 0, 0], ["K", "9e", 0.5, 0, 0], ["La", "9d", 0.5, 0, 0.5], ["Ce", "3b", 0, 0, 0.5], ["Te", "6c", 0, 0, 0.2403], ["Te", "18h", 0.1656, 0.8344, 0.5733]], "relaxed_in": "r²SCAN+rVV10", "starting_structure": "a calculated one from the Alexandria database"}, "values": {"band_gap_eV": 2.18, "gap_type": null, "least_direct_gap_eV": null, "band_gap_with_spin_orbit_eV": null}, "ground_state": {"method": "r²SCAN+rVV10", "program": "dft", "energy_above_hull_meV_per_atom": 0, "band_gap_eV": 1.05, "band_gap_with_spin_orbit_eV": 0.98, "magnetic_order": "ferromagnetic", "kind_of_order_is_decided_in_this_method": false}, "notes_on_the_results": {"notes": ["HSE06 with spin–orbit coupling isn't set up here for magnets. The change that the coupling makes in r²SCAN+rVV10 would leave a gap of 2.12 eV, but what it does to this partly filled shell there needn't hold in HSE06.", "The remaining notes are on the crystal's structure and ground state.", "The magnetic order is undecided, since the lowest states are too close to rank with confidence. The spins lie 9.4 Å or more apart and hardly couple, so they would be paramagnetic at all but the lowest temperatures."]}, "run_times": {"this_property": ["HSE06 single point with band energies (16 atoms, 16 k-points, bands at 3 k-points, spin-polarised): 9.8 min on 16 vCPUs (Intel Xeon)."]}}